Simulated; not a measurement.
{"formula": "Sc4IrAg", "space_group": "F-43m", "property": "orbital make-up of the electronic states", "method": {"name": "r²SCAN, with Löwdin's projections of the states", "program": "our DFT code", "known_error": "In our tests on 61 crystals, our DFT code and VASP agreed within 0.05 eV on a centre and 1 point on a share nine times in ten, but another choice of orbitals often changes a share by 10 to 60% of itself, and typically moves a centre by 0.1 eV, or by 0.3 for an early metal's d and 0.7 for a metal's p."}, "notes": ["Our DFT code projects the states on free atoms' orbitals, made orthogonal by Löwdin's method, and our own script averages over energy, so counts and shares are approximate.", "A shell's centre is the mean energy of the middle 80% of its filled states, over all its element's atoms, and its marks are the means around their 10% and 90% points. Its count includes its share of the bonds, so a formally empty shell has one too.", "Energies are from the Fermi level, and states are counted down to −12 eV, or −17 for Sc 3d. A shell may have gaps between its marks, so its centre is a mean and needn't be a level. Weight in a distant band can pull a mark far out, and the centre too.", "Densities of states are of both spins, and are converged to about 5%, except beside narrow peaks and in dips. Those at the Fermi level are averaged over about 0.1 eV, so beside a steep edge they take in its tail.", "The rest of the states lies in shells that aren't named, such as most elements' outer s, or in no orbital, as between the atoms. Most metals' empty p shells aren't projected on, so their neighbours' counts and shares take in part of that weight.", "The d shell of Sc is wide enough to take in part of the neighbours' states, so its weight in the filled states and at the Fermi level can be too high.", "These states are calculated without spin–orbit coupling, which would split Ir 5d."], "structure": {"cell": {"a": 12.586}, "sites": [["Sc", "16e", 0.1075, 0.1075, 0.1075], ["Sc", "24f", 0.313, 0, 0], ["Sc", "24g", 0.5627, 0.25, 0.25], ["Ir", "16e", 0.8948, 0.8948, 0.8948], ["Ag", "16e", 0.3329, 0.3329, 0.3329]], "relaxed_in": "r²SCAN", "starting_structure": "a calculated one from the Alexandria database"}, "values": {"filled_shells": {"Sc 3d": {"electrons_per_atom": 1.8, "centre_eV": -1.53, "lower_mark_eV": -3.9, "upper_mark_eV": -0.1}, "Ir 5d": {"electrons_per_atom": 8.2, "centre_eV": -2.98, "lower_mark_eV": -3.7, "upper_mark_eV": -1.9}, "Ag 4d": {"electrons_per_atom": 9.7, "centre_eV": -5.21, "lower_mark_eV": -5.8, "upper_mark_eV": -4.6}}, "states_at_the_fermi_level_per_eV_per_atom": 0.95, "mean_states_per_eV_per_atom_in_ranges_from_the_fermi_level": {"−1.5 to 0 eV": 0.71, "−0.3 to 0 eV": 1.19, "0 to 0.3 eV": 0.8, "0 to 1.5 eV": 0.97}, "shares_at_the_fermi_level_percent": {"Sc 3d": 76, "Ir 5d": 3, "Ag 4d": 1, "the rest": 20}, "states_at_the_fermi_level_per_eV_per_atom_of_its_element": {"Sc 3d": 1.09, "Ir 5d": 0.19, "Ag 4d": 0.038}}, "ground_state": {"method": "r²SCAN", "program": "our DFT code", "energy_above_hull_meV_per_atom": 27, "magnetic_order": "none"}, "notes_on_the_results": {"notes": ["Within 1.5 eV of the Fermi level the density of states, per eV and atom and averaged over about 0.1 eV, is highest (1.77) at the upper end of that range. Within 1.5 eV of the Fermi level it is lowest (0.19) at −0.90 eV."]}, "run_times": {"this_property": ["Our DFT code, r²SCAN single point with density of states (24 atoms, 5×5×5 k-mesh, 9×9×9 k-mesh for the density of states): 2.0 min on 16 vCPUs (Intel Xeon)."]}}